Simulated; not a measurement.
{"formula": "AuGeAs", "space_group": "C2", "property": "self-trapping of a carrier as a small polaron", "of": {"carrier": "electron"}, "method": {"name": "r²SCAN supercell at one k-point, searched from several distortions in PBEsol, with the carrier's self-interaction avoided by taking its energy from an orbital of the distorted, neutral cell and its forces from a run with a twentieth of it", "program": "VASP 6.6.1, with our DFT code for the permittivities", "known_error": "In 34 cases in oxides and halides, of which only three were free holes, it agreed with measurement on whether a carrier traps itself."}, "notes": ["A starting distortion around a single atom was calculated for Au and Ge, and for no other element.", "The values leave out spin–orbit coupling."], "caution": "The crystal's structure or ground state is in some doubt; see the notes after the results.", "structure": {"cell": {"a": 7.51, "b": 6.267, "c": 6.338, "beta": 118.85}, "sites": [["Au", "4c", 0.2486, 0, 0.2468], ["Ge", "4c", 0.1858, 0.3693, 0.0791], ["As", "4c", 0.1853, 0.1255, 0.5851]], "relaxed_in": "r²SCAN", "starting_structure": "a calculated one from the Materials Project"}, "values": {"trapping_energy_eV": 0.0}, "ground_state": {"method": "r²SCAN", "program": "our DFT code", "energy_above_hull_meV_per_atom": 36, "magnetic_order": "none"}, "notes_on_the_results": {"notes": ["The supercell has 48 atoms, and its images lie 9.8 Å apart. In that cell, at one mean-value k-point, away from Γ, VASP relaxed six starting distortions with PBEsol, in which none bound the electron, and then the likeliest of them with r²SCAN. In r²SCAN, at that k-point, the undistorted cell's lowest empty orbital is 44% on Au, 30% on Ge and 25% on As, counting only what lies within spheres about the atoms, which would miss much of it if it is s-like.", "No self-trapped electron was found. From the likeliest starting structure it spread too far to count as localised in both functionals, even when the forces that it exerts on the atoms were artificially increased. So the trapping energy is given as 0. A large polaron, wider than the cell, isn't ruled out.", "The remaining notes are on the crystal's structure and ground state.", "The crystal lies 36 meV per atom above another structure of this formula, one from our own calculations in space group Cc.", "In r²SCAN, a gap as narrow as this crystal's is often half the real one, or less."]}, "run_times": {"this_property": ["Our DFT code, r²SCAN single point (6 atoms, 75 k-points): 8 s on 4 vCPUs (AMD EPYC).", "Our DFT code, r²SCAN DFPT Γ-point phonons, permittivity and Born charges with their ground state (6 atoms, 300 k-points, 1,690-point k-mesh for the density and further k-points of its own for the field's response): 3.8 min on 16 vCPUs (AMD EPYC)."]}}